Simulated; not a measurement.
{"material": "amorphous Nb₂Si₂O₉ on 4H-SiC", "family": "amorphous insulators on GaN and silicon carbide", "design": {"channel": "4H-SiC", "host": "Nb", "guest": "Si", "share": 0.5, "nitrogen": 0}, "what": "one periodic stack of amorphous Nb₂Si₂O₉ and 4H-SiC(0001), with two interfaces", "formula": "Nb16C120H24O84Si136", "method": "Quenched from the melt with the learned potential PET-MAD, and partly relaxed in r²SCAN with the channel's inner planes held. The barriers use this stack's line-up, HSE06 edges for the channel, and dielectric-dependent PBE0 edges for the vibrating glass. The channel is two mirrored halves, whose backs are capped with hydrogen and face each other across a gap.", "check_against_measurements": {"summary": "Barriers for holes were compared with 18 photoemission values from three groups, mostly of simple oxides on GaN. A change of insulator within one group's values was 0.63 eV off, against 1.03 eV for predicting no change, but among the metal oxides alone it was hardly better than predicting no change. Barriers for electrons failed the same check (1.6 eV off, no better than no change), and oxynitrides, the interface's own dipole and the other properties are unchecked.", "properties": {"barrier for holes": {"bar": "missed, with an error in a change of 0.63 eV, where 0.5 was allowed and predicting no change gives 1.03", "least_change_taken_as_resolved": "0.65 eV"}}, "failed": {"barrier for electrons": "an error in a change of 1.63 eV, against a bar of 0.50 and 1.60 for predicting no change"}}, "known_limit": "Against 12 measured cases on GaN and SiC, ten of this method's conduction edges were within about 0.8 eV, as often high as low. MgO's was about 3 eV too low, and that of an oxide of Al and Ti 1.5 eV too high. So a change in the barrier for electrons between insulators was no better than predicting none.", "caveats": ["By our own rule, a cell is partly crystallised if its cations' strongest Bragg peak is over half a perfect crystal's. Glassy ones have 0.15 to 0.4 of it, and some lie between.", "The hybrid's gaps of these glasses can miss those of real films by about 2 eV either way. Silica's is 9.9 eV against a measured 8.9 (Afanas'ev and Stesmans, 2000), and MgO's barriers on GaN are 2.3 eV for holes and 0.1 for electrons, against a measured 1.2 and 2.8 (Supardan and colleagues, 2019)."], "against_photoemission": "This very pair wasn't compared. In the check's SiO₂ on 4H-SiC, the insulator's conduction edge over the channel's valence edge is 0.13 eV above one group's measured value, and the barrier for holes is 0.88 eV above one group's measured value. This design may miss by another amount.", "quench_ps": 14.1, "partly_crystallised": false, "strongest_bragg_peak_of_the_cations": 0.21, "barriers_ev": {"electrons": 0.621, "holes": 2.942}, "r2scan_gap_at_one_k_point_ev": 2.343, "largest_force_left_ev_angstrom": 0.131, "structure_from_learned_potential": {"lattice_angstrom": [[9.228, 5.328, 0.0], [-9.228, 5.328, 0.0], [0.0, 0.0, 48.123]], "sites_fractional": [["Si", 0.0131, 0.504, 0.5713], ["Si", 0.1719, 0.8396, 0.5695], ["Si", 0.0041, 0.0046, 0.5695], ["Si", 0.1728, 0.3336, 0.5675], ["Si", 0.3367, 0.6739, 0.5692], ["Si", 0.337, 0.1661, 0.5684], ["Si", 0.4955, 0.5004, 0.5684], ["Si", 0.6709, 0.8376, 0.5697], ["Si", 0.5035, 0.0049, 0.5685], ["Si", 0.6696, 0.3423, 0.572], ["Si", 0.8304, 0.6682, 0.5704], ["Si", 0.8432, 0.1712, 0.5709], ["C", 0.1699, 0.672, 0.5565], ["C", 0.3363, 0.0019, 0.5547], ["C", 0.1712, 0.1669, 0.5553], ["C", 0.3337, 0.5052, 0.5556], ["C", 0.5042, 0.8375, 0.5566], ["C", 0.5024, 0.3358, 0.5564], ["C", 0.665, 0.6675, 0.5563], ["C", 0.8366, 0.0032, 0.5564], ["C", 0.6738, 0.1742, 0.5586], ["C", 0.8407, 0.5038, 0.5587], ["C", 0.0006, 0.8345, 0.5578], ["C", 0.0057, 0.3365, 0.5565], ["Si", 0.1668, 0.6674, 0.5173], ["Si", 0.3335, 0.0001, 0.5165], ["Si", 0.1673, 0.1663, 0.5167], ["Si", 0.3333, 0.5011, 0.5167], ["Si", 0.5006, 0.8338, 0.5172], ["Si", 0.5006, 0.3335, 0.5172], ["Si", 0.6663, 0.6669, 0.5172], ["Si", 0.8338, 0.0006, 0.5173], ["Si", 0.6683, 0.1687, 0.5181], ["Si", 0.8349, 0.5004, 0.5182], ["Si", 0.9999, 0.8333, 0.5177], ["Si", 0.0005, 0.3338, 0.5173], ["C", 0.1667, 0.5, 0.5042], ["C", 0.3333, 0.8333, 0.5042], ["C", 0.1667, 1.0, 0.5042], ["C", 0.3333, 0.3333, 0.5042], ["C", 0.5, 0.6667, 0.5042], ["C", 0.5, 0.1667, 0.5042], ["C", 0.6667, 0.5, 0.5042], ["C", 0.8333, 0.8333, 0.5042], ["C", 0.6667, 1.0, 0.5042], ["C", 0.8333, 0.3333, 0.5042], ["C", 0.0, 0.6667, 0.5042], ["C", 0.0, 0.1667, 0.5042], ["Si", 0.1667, 0.5, 0.4648], ["Si", 0.3333, 0.8333, 0.4648], ["Si", 0.1667, 1.0, 0.4648], ["Si", 0.3333, 0.3333, 0.4648], ["Si", 0.5, 0.6667, 0.4648], ["Si", 0.5, 0.1667, 0.4648], ["Si", 0.6667, 0.5, 0.4648], ["Si", 0.8333, 0.8333, 0.4648], ["Si", 0.6667, 1.0, 0.4648], ["Si", 0.8333, 0.3333, 0.4648], ["Si", 0.0, 0.6667, 0.4648], ["Si", 0.0, 0.1667, 0.4648], ["C", 0.1667, 0.6667, 0.4517], ["C", 0.3333, 0.0, 0.4517], ["C", 0.1667, 0.1667, 0.4517], ["C", 0.3333, 0.5, 0.4517], ["C", 0.5, 0.8333, 0.4517], ["C", 0.5, 0.3333, 0.4517], ["C", 0.6667, 0.6667, 0.4517], ["C", 0.8333, 0.0, 0.4517], ["C", 0.6667, 0.1667, 0.4517], ["C", 0.8333, 0.5, 0.4517], ["C", 0.0, 0.8333, 0.4517], ["C", 0.0, 0.3333, 0.4517], ["Si", 0.1667, 0.6667, 0.4125], ["Si", 0.3333, 0.0, 0.4125], ["Si", 0.1667, 0.1667, 0.4125], ["Si", 0.3333, 0.5, 0.4125], ["Si", 0.5, 0.8333, 0.4125], ["Si", 0.5, 0.3333, 0.4125], ["Si", 0.6667, 0.6667, 0.4125], ["Si", 0.8333, 0.0, 0.4125], ["Si", 0.6667, 0.1667, 0.4125], ["Si", 0.8333, 0.5, 0.4125], ["Si", 0.0, 0.8333, 0.4125], ["Si", 0.0, 0.3333, 0.4125], ["C", 1.0, 0.5, 0.3995], ["C", 0.1667, 0.8333, 0.3995], ["C", 0.0, 0.0, 0.3995], ["C", 0.1667, 0.3333, 0.3995], ["C", 0.3333, 0.6667, 0.3995], ["C", 0.3333, 0.1667, 0.3995], ["C", 0.5, 0.5, 0.3995], ["C", 0.6667, 0.8333, 0.3995], ["C", 0.5, 1.0, 0.3995], ["C", 0.6667, 0.3333, 0.3995], ["C", 0.8333, 0.6667, 0.3995], ["C", 0.8333, 0.1667, 0.3995], ["Si", 1.0, 0.5, 0.3602], ["Si", 0.1667, 0.8333, 0.3602], ["Si", 0.0, 0.0, 0.3602], ["Si", 0.1667, 0.3333, 0.3602], ["Si", 0.3333, 0.6667, 0.3602], ["Si", 0.3333, 0.1667, 0.3602], ["Si", 0.5, 0.5, 0.3602], ["Si", 0.6667, 0.8333, 0.3602], ["Si", 0.5, 1.0, 0.3602], ["Si", 0.6667, 0.3333, 0.3602], ["Si", 0.8333, 0.6667, 0.3602], ["Si", 0.8333, 0.1667, 0.3602], ["C", 0.1667, 0.6667, 0.3471], ["C", 0.3333, 0.0, 0.3471], ["C", 0.1667, 0.1667, 0.3471], ["C", 0.3333, 0.5, 0.3471], ["C", 0.5, 0.8333, 0.3471], ["C", 0.5, 0.3333, 0.3471], ["C", 0.6667, 0.6667, 0.3471], ["C", 0.8333, 0.0, 0.3471], ["C", 0.6667, 0.1667, 0.3471], ["C", 0.8333, 0.5, 0.3471], ["C", 0.0, 0.8333, 0.3471], ["C", 0.0, 0.3333, 0.3471], ["H", 0.1667, 0.6667, 0.3248], ["H", 0.3333, 0.0, 0.3248], ["H", 0.1667, 0.1667, 0.3248], ["H", 0.3333, 0.5, 0.3248], ["H", 0.5, 0.8333, 0.3248], ["H", 0.5, 0.3333, 0.3248], ["H", 0.6667, 0.6667, 0.3248], ["H", 0.8333, 0.0, 0.3248], ["H", 0.6667, 0.1667, 0.3248], ["H", 0.8333, 0.5, 0.3248], ["H", 0.0, 0.8333, 0.3248], ["H", 0.0, 0.3333, 0.3248], ["Si", 0.9964, 0.5044, 1.0], ["Si", 0.1648, 0.8367, 0.0008], ["Si", 0.0017, 0.008, 0.9994], ["Si", 0.1649, 0.3367, 0.0014], ["Si", 0.3299, 0.67, 0.0022], ["Si", 0.3288, 0.1713, 0.0003], ["Si", 0.4989, 0.5079, 0.0002], ["Si", 0.6646, 0.8354, 0.0], ["Si", 0.4977, 0.0012, 0.0002], ["Si", 0.6567, 0.3364, 0.9983], ["Si", 0.8332, 0.6711, 0.0007], ["Si", 0.8249, 0.1665, 0.9979], ["C", 0.1634, 0.6691, 0.0139], ["C", 0.3316, 0.0039, 0.0124], ["C", 0.1643, 0.1699, 0.0145], ["C", 0.3311, 0.5035, 0.0138], ["C", 0.4987, 0.8356, 0.0139], ["C", 0.4952, 0.3379, 0.0128], ["C", 0.6672, 0.6707, 0.0133], ["C", 0.8319, 0.0037, 0.0117], ["C", 0.6631, 0.1714, 0.0122], ["C", 0.8276, 0.5001, 0.0127], ["C", 0.9993, 0.8395, 0.0132], ["C", 0.9943, 0.3347, 0.0114], ["Si", 0.1659, 0.667, 0.0528], ["Si", 0.333, 0.0007, 0.0521], ["Si", 0.1663, 0.1668, 0.0529], ["Si", 0.3332, 0.5003, 0.0528], ["Si", 0.5001, 0.8339, 0.0527], ["Si", 0.4994, 0.3342, 0.0521], ["Si", 0.667, 0.6674, 0.0524], ["Si", 0.8333, 0.0008, 0.0518], ["Si", 0.6665, 0.168, 0.0518], ["Si", 0.8318, 0.4993, 0.0521], ["Si", 0.9999, 0.8348, 0.0523], ["Si", 0.9983, 0.3332, 0.0518], ["C", 0.1667, 0.5, 0.0653], ["C", 0.3333, 0.8333, 0.0653], ["C", 0.1667, 1.0, 0.0653], ["C", 0.3333, 0.3333, 0.0653], ["C", 0.5, 0.6667, 0.0653], ["C", 0.5, 0.1667, 0.0653], ["C", 0.6667, 0.5, 0.0653], ["C", 0.8333, 0.8333, 0.0653], ["C", 0.6667, 1.0, 0.0653], ["C", 0.8333, 0.3333, 0.0653], ["C", 0.0, 0.6667, 0.0653], ["C", 0.0, 0.1667, 0.0653], ["Si", 0.1667, 0.5, 0.1046], ["Si", 0.3333, 0.8333, 0.1046], ["Si", 0.1667, 1.0, 0.1046], ["Si", 0.3333, 0.3333, 0.1046], ["Si", 0.5, 0.6667, 0.1046], ["Si", 0.5, 0.1667, 0.1046], ["Si", 0.6667, 0.5, 0.1046], ["Si", 0.8333, 0.8333, 0.1046], ["Si", 0.6667, 1.0, 0.1046], ["Si", 0.8333, 0.3333, 0.1046], ["Si", 0.0, 0.6667, 0.1046], ["Si", 0.0, 0.1667, 0.1046], ["C", 0.1667, 0.6667, 0.1177], ["C", 0.3333, 0.0, 0.1177], ["C", 0.1667, 0.1667, 0.1177], ["C", 0.3333, 0.5, 0.1177], ["C", 0.5, 0.8333, 0.1177], ["C", 0.5, 0.3333, 0.1177], ["C", 0.6667, 0.6667, 0.1177], ["C", 0.8333, 0.0, 0.1177], ["C", 0.6667, 0.1667, 0.1177], ["C", 0.8333, 0.5, 0.1177], ["C", 0.0, 0.8333, 0.1177], ["C", 0.0, 0.3333, 0.1177], ["Si", 0.1667, 0.6667, 0.157], ["Si", 0.3333, 0.0, 0.157], ["Si", 0.1667, 0.1667, 0.157], ["Si", 0.3333, 0.5, 0.157], ["Si", 0.5, 0.8333, 0.157], ["Si", 0.5, 0.3333, 0.157], ["Si", 0.6667, 0.6667, 0.157], ["Si", 0.8333, 0.0, 0.157], ["Si", 0.6667, 0.1667, 0.157], ["Si", 0.8333, 0.5, 0.157], ["Si", 0.0, 0.8333, 0.157], ["Si", 0.0, 0.3333, 0.157], ["C", 1.0, 0.5, 0.1699], ["C", 0.1667, 0.8333, 0.1699], ["C", 0.0, 0.0, 0.1699], ["C", 0.1667, 0.3333, 0.1699], ["C", 0.3333, 0.6667, 0.1699], ["C", 0.3333, 0.1667, 0.1699], ["C", 0.5, 0.5, 0.1699], ["C", 0.6667, 0.8333, 0.1699], ["C", 0.5, 1.0, 0.1699], ["C", 0.6667, 0.3333, 0.1699], ["C", 0.8333, 0.6667, 0.1699], ["C", 0.8333, 0.1667, 0.1699], ["Si", 1.0, 0.5, 0.2093], ["Si", 0.1667, 0.8333, 0.2093], ["Si", 0.0, 0.0, 0.2093], ["Si", 0.1667, 0.3333, 0.2093], ["Si", 0.3333, 0.6667, 0.2093], ["Si", 0.3333, 0.1667, 0.2093], ["Si", 0.5, 0.5, 0.2093], ["Si", 0.6667, 0.8333, 0.2093], ["Si", 0.5, 1.0, 0.2093], ["Si", 0.6667, 0.3333, 0.2093], ["Si", 0.8333, 0.6667, 0.2093], ["Si", 0.8333, 0.1667, 0.2093], ["C", 0.1667, 0.6667, 0.2224], ["C", 0.3333, 0.0, 0.2224], ["C", 0.1667, 0.1667, 0.2224], ["C", 0.3333, 0.5, 0.2224], ["C", 0.5, 0.8333, 0.2224], ["C", 0.5, 0.3333, 0.2224], ["C", 0.6667, 0.6667, 0.2224], ["C", 0.8333, 0.0, 0.2224], ["C", 0.6667, 0.1667, 0.2224], ["C", 0.8333, 0.5, 0.2224], ["C", 0.0, 0.8333, 0.2224], ["C", 0.0, 0.3333, 0.2224], ["H", 0.1667, 0.6667, 0.2446], ["H", 0.3333, 0.0, 0.2446], ["H", 0.1667, 0.1667, 0.2446], ["H", 0.3333, 0.5, 0.2446], ["H", 0.5, 0.8333, 0.2446], ["H", 0.5, 0.3333, 0.2446], ["H", 0.6667, 0.6667, 0.2446], ["H", 0.8333, 0.0, 0.2446], ["H", 0.6667, 0.1667, 0.2446], ["H", 0.8333, 0.5, 0.2446], ["H", 0.0, 0.8333, 0.2446], ["H", 0.0, 0.3333, 0.2446], ["O", 0.7194, 0.9411, 0.7784], ["Si", 0.3346, 0.3688, 0.9064], ["O", 0.1961, 0.2298, 0.9211], ["O", 0.3642, 0.5082, 0.6899], ["Si", 0.5953, 0.3242, 0.9309], ["O", 0.4915, 0.3861, 0.7636], ["O", 0.5039, 0.5372, 0.9668], ["Nb", 0.8109, 0.5881, 0.8067], ["O", 0.6753, 0.8439, 0.6033], ["O", 0.7889, 0.1016, 0.7273], ["O", 0.2243, 0.8224, 0.8142], ["O", 0.5734, 0.9067, 0.6466], ["Nb", 0.8058, 0.8178, 0.8662], ["O", 0.4392, 0.5722, 0.7914], ["Si", 0.9135, 0.435, 0.8555], ["O", 0.6641, 0.5627, 0.6992], ["O", 0.2033, 0.7936, 0.7547], ["Si", 0.2176, 0.4639, 0.8554], ["O", 0.5731, 0.1658, 0.923], ["O", 0.0539, 0.5078, 0.605], ["O", 0.6507, 0.1507, 0.7903], ["O", 0.0275, 0.0392, 0.9651], ["Si", 0.8115, 0.5689, 0.6894], ["Si", 0.8559, 0.5938, 0.9027], ["O", 0.5115, 0.6214, 0.7402], ["O", 0.3054, 0.6426, 0.857], ["O", 0.3814, 0.5305, 0.9183], ["Nb", 0.7367, 0.2547, 0.7202], ["O", 0.6625, 0.3726, 0.6056], ["O", 0.9606, 0.7001, 0.7032], ["O", 0.8459, 0.9817, 0.6477], ["Nb", 0.6441, 0.0453, 0.9365], ["O", 0.0921, 0.32, 0.71], ["O", 0.9089, 0.3631, 0.7426], ["O", 0.299, 0.8902, 0.6985], ["O", 0.78, 0.0789, 0.8292], ["Si", 0.3451, 0.0061, 0.6159], ["O", 0.8115, 0.7134, 0.8335], ["O", 0.1995, 0.3863, 0.7669], ["O", 0.1576, 0.5862, 0.7089], ["O", 0.1978, 0.8641, 0.6035], ["Nb", 0.4779, 0.9485, 0.6747], ["O", 0.9991, 0.6876, 0.9217], ["O", 0.2197, 0.4184, 0.8233], ["O", 0.7955, 0.6593, 0.6036], ["O", 0.9206, 0.2037, 0.783], ["O", 0.1678, 0.6149, 0.6554], ["Nb", 0.3714, 0.8234, 0.8377], ["Nb", 0.6564, 0.5188, 0.63], ["O", 0.7104, 0.6415, 0.778], ["Nb", 0.1487, 0.7457, 0.7169], ["O", 0.7551, 0.0898, 0.9025], ["Nb", 0.809, 0.9554, 0.7434], ["Si", 0.002, 0.6785, 0.9546], ["O", 0.1883, 0.3236, 0.6012], ["O", 0.587, 0.2258, 0.7411], ["O", 0.3701, 0.1231, 0.7946], ["O", 0.4936, 0.8327, 0.8143], ["Si", 0.6856, 0.8525, 0.6369], ["O", 0.8749, 0.179, 0.6044], ["Nb", 0.6926, 0.0744, 0.8644], ["Nb", 0.1702, 0.454, 0.6795], ["O", 0.5038, 0.9956, 0.9669], ["Si", 0.2656, 0.4964, 0.7934], ["O", 0.7981, 0.1493, 0.9637], ["Nb", 0.5498, 0.656, 0.7024], ["Nb", 0.4757, 0.6782, 0.9445], ["O", 0.3414, 0.1492, 0.6028], ["Si", 0.3246, 0.3658, 0.6269], ["O", 0.1691, 0.3255, 0.9677], ["O", 0.627, 0.3365, 0.9647], ["O", 0.1967, 0.214, 0.6429], ["O", 0.0204, 0.3064, 0.6567], ["O", 0.2856, 0.3858, 0.875], ["O", 0.6389, 0.6942, 0.6499], ["O", 0.7748, 0.685, 0.8961], ["O", 0.1985, 0.6021, 0.7894], ["O", 0.012, 0.0228, 0.6029], ["O", 0.3101, 0.1767, 0.9663], ["Si", 0.153, 0.7254, 0.7862], ["O", 0.9997, 0.532, 0.9662], ["O", 0.0509, 0.4136, 0.8632], ["O", 0.471, 0.3452, 0.9148], ["O", 0.7504, 0.823, 0.7158], ["O", 0.4704, 0.3892, 0.6453], ["O", 0.8022, 0.4171, 0.6972], ["O", 0.9711, 0.9696, 0.8706], ["O", 0.8569, 0.6763, 0.9669], ["O", 0.4706, 0.4839, 0.6024], ["O", 0.3684, 0.9993, 0.6485], ["Si", 0.1717, 0.1869, 0.9536], ["O", 0.2819, 0.4881, 0.6395], ["O", 0.9829, 0.6761, 0.7844], ["O", 0.9158, 0.5597, 0.8751], ["O", 0.5278, 0.8473, 0.9229], ["O", 0.1474, 0.8183, 0.9669], ["O", 0.7477, 0.4472, 0.9186], ["O", 0.652, 0.8293, 0.9661], ["O", 0.333, 0.6697, 0.9676], ["O", 0.9126, 0.496, 0.825], ["O", 0.7694, 0.2794, 0.8621], ["Nb", 0.0007, 0.151, 0.6309], ["O", 0.6163, 0.1189, 0.6893], ["Si", 0.5402, 0.5524, 0.7685], ["Si", 0.2008, 0.5748, 0.6247], ["Si", 0.7618, 0.0934, 0.796], ["O", 0.6663, 0.8745, 0.8669], ["O", 0.8058, 0.563, 0.6558], ["O", 0.5017, 0.8054, 0.6961], ["O", 0.0078, 0.0747, 0.7451], ["Nb", 0.5357, 0.2465, 0.7819], ["O", 0.486, 0.0083, 0.6019], ["Nb", 0.0265, 0.2737, 0.7482], ["O", 0.3304, 0.68, 0.6034], ["O", 0.645, 0.4048, 0.8085], ["O", 0.492, 0.9968, 0.8604]]}, "structure_after_r2scan": {"lattice_angstrom": [[9.228, 5.328, 0.0], [-9.228, 5.328, 0.0], [0.0, 0.0, 48.123]], "sites_fractional": [["Si", 0.0125, 0.4999, 0.5712], ["Si", 0.1713, 0.8353, 0.5694], ["Si", 0.0031, 0.9995, 0.569], ["Si", 0.1718, 0.3287, 0.5674], ["Si", 0.3357, 0.6694, 0.5693], ["Si", 0.3361, 0.1616, 0.5685], ["Si", 0.495, 0.496, 0.5683], ["Si", 0.6702, 0.832, 0.5695], ["Si", 0.5029, 0.0009, 0.5684], ["Si", 0.6688, 0.3361, 0.571], ["Si", 0.8288, 0.6626, 0.5703], ["Si", 0.842, 0.1665, 0.5705], ["C", 0.1694, 0.6683, 0.5565], ["C", 0.3359, 0.9984, 0.5547], ["C", 0.1705, 0.1627, 0.5552], ["C", 0.333, 0.5012, 0.5558], ["C", 0.5038, 0.8337, 0.5569], ["C", 0.5014, 0.3316, 0.5564], ["C", 0.6645, 0.6634, 0.5562], ["C", 0.8355, 0.9988, 0.5563], ["C", 0.673, 0.1694, 0.5583], ["C", 0.8402, 0.4996, 0.5586], ["C", 0.9996, 0.8299, 0.5578], ["C", 0.0049, 0.3326, 0.5566], ["Si", 0.1667, 0.6669, 0.5173], ["Si", 0.3334, 0.9997, 0.5165], ["Si", 0.1673, 0.1656, 0.5166], ["Si", 0.3332, 0.5005, 0.5168], ["Si", 0.5005, 0.8331, 0.5173], ["Si", 0.5002, 0.3327, 0.5172], ["Si", 0.666, 0.666, 0.5172], ["Si", 0.8336, 0.9999, 0.5173], ["Si", 0.6683, 0.1677, 0.5179], ["Si", 0.835, 0.4999, 0.5181], ["Si", 0.9996, 0.8323, 0.5177], ["Si", 0.0005, 0.3333, 0.5173], ["C", 0.1667, 0.5, 0.5042], ["C", 0.3333, 0.8333, 0.5042], ["C", 0.1667, 1.0, 0.5042], ["C", 0.3333, 0.3333, 0.5042], ["C", 0.5, 0.6667, 0.5042], ["C", 0.5, 0.1667, 0.5042], ["C", 0.6667, 0.5, 0.5042], ["C", 0.8333, 0.8333, 0.5042], ["C", 0.6667, 1.0, 0.5042], ["C", 0.8333, 0.3333, 0.5042], ["C", 0.0, 0.6667, 0.5042], ["C", 0.0, 0.1667, 0.5042], ["Si", 0.1667, 0.5, 0.4648], ["Si", 0.3333, 0.8333, 0.4648], ["Si", 0.1667, 1.0, 0.4648], ["Si", 0.3333, 0.3333, 0.4648], ["Si", 0.5, 0.6667, 0.4648], ["Si", 0.5, 0.1667, 0.4648], ["Si", 0.6667, 0.5, 0.4648], ["Si", 0.8333, 0.8333, 0.4648], ["Si", 0.6667, 1.0, 0.4648], ["Si", 0.8333, 0.3333, 0.4648], ["Si", 0.0, 0.6667, 0.4648], ["Si", 0.0, 0.1667, 0.4648], ["C", 0.1667, 0.6667, 0.4517], ["C", 0.3333, 0.0, 0.4517], ["C", 0.1667, 0.1667, 0.4517], ["C", 0.3333, 0.5, 0.4517], ["C", 0.5, 0.8333, 0.4517], ["C", 0.5, 0.3333, 0.4517], ["C", 0.6667, 0.6667, 0.4517], ["C", 0.8333, 0.0, 0.4517], ["C", 0.6667, 0.1667, 0.4517], ["C", 0.8333, 0.5, 0.4517], ["C", 0.0, 0.8333, 0.4517], ["C", 0.0, 0.3333, 0.4517], ["Si", 0.1667, 0.6667, 0.4125], ["Si", 0.3333, 0.0, 0.4125], ["Si", 0.1667, 0.1667, 0.4125], ["Si", 0.3333, 0.5, 0.4125], ["Si", 0.5, 0.8333, 0.4125], ["Si", 0.5, 0.3333, 0.4125], ["Si", 0.6667, 0.6667, 0.4125], ["Si", 0.8333, 0.0, 0.4125], ["Si", 0.6667, 0.1667, 0.4125], ["Si", 0.8333, 0.5, 0.4125], ["Si", 0.0, 0.8333, 0.4125], ["Si", 0.0, 0.3333, 0.4125], ["C", 1.0, 0.5, 0.3995], ["C", 0.1667, 0.8333, 0.3995], ["C", 0.0, 0.0, 0.3995], ["C", 0.1667, 0.3333, 0.3995], ["C", 0.3333, 0.6667, 0.3995], ["C", 0.3333, 0.1667, 0.3995], ["C", 0.5, 0.5, 0.3995], ["C", 0.6667, 0.8333, 0.3995], ["C", 0.5, 1.0, 0.3995], ["C", 0.6667, 0.3333, 0.3995], ["C", 0.8333, 0.6667, 0.3995], ["C", 0.8333, 0.1667, 0.3995], ["Si", 1.0, 0.5, 0.3602], ["Si", 0.1667, 0.8333, 0.3602], ["Si", 0.0, 0.0, 0.3602], ["Si", 0.1667, 0.3333, 0.3602], ["Si", 0.3333, 0.6667, 0.3602], ["Si", 0.3333, 0.1667, 0.3602], ["Si", 0.5, 0.5, 0.3602], ["Si", 0.6667, 0.8333, 0.3602], ["Si", 0.5, 1.0, 0.3602], ["Si", 0.6667, 0.3333, 0.3602], ["Si", 0.8333, 0.6667, 0.3602], ["Si", 0.8333, 0.1667, 0.3602], ["C", 0.1667, 0.6667, 0.3471], ["C", 0.3333, 0.0, 0.3471], ["C", 0.1667, 0.1667, 0.3471], ["C", 0.3333, 0.5, 0.3471], ["C", 0.5, 0.8333, 0.3471], ["C", 0.5, 0.3333, 0.3471], ["C", 0.6667, 0.6667, 0.3471], ["C", 0.8333, 0.0, 0.3471], ["C", 0.6667, 0.1667, 0.3471], ["C", 0.8333, 0.5, 0.3471], ["C", 0.0, 0.8333, 0.3471], ["C", 0.0, 0.3333, 0.3471], ["H", 0.1667, 0.6667, 0.3248], ["H", 0.3333, 0.0, 0.3248], ["H", 0.1667, 0.1667, 0.3248], ["H", 0.3333, 0.5, 0.3248], ["H", 0.5, 0.8333, 0.3248], ["H", 0.5, 0.3333, 0.3248], ["H", 0.6667, 0.6667, 0.3248], ["H", 0.8333, 0.0, 0.3248], ["H", 0.6667, 0.1667, 0.3248], ["H", 0.8333, 0.5, 0.3248], ["H", 0.0, 0.8333, 0.3248], ["H", 0.0, 0.3333, 0.3248], ["Si", 0.9964, 0.5018, 0.0], ["Si", 0.1645, 0.834, 0.0007], ["Si", 0.0012, 0.0044, 0.9996], ["Si", 0.165, 0.3336, 0.0012], ["Si", 0.329, 0.6662, 0.002], ["Si", 0.3293, 0.1685, 0.0007], ["Si", 0.4994, 0.5048, 0.0003], ["Si", 0.6633, 0.8324, 0.9994], ["Si", 0.4971, 0.9984, 0.9999], ["Si", 0.6576, 0.3329, 0.9988], ["Si", 0.8336, 0.6685, 0.0003], ["Si", 0.8252, 0.163, 0.998], ["C", 0.1636, 0.6669, 0.0138], ["C", 0.3316, 0.0012, 0.0123], ["C", 0.1642, 0.1675, 0.0145], ["C", 0.3309, 0.5005, 0.0137], ["C", 0.4978, 0.8328, 0.0135], ["C", 0.4959, 0.3354, 0.0129], ["C", 0.6677, 0.669, 0.0129], ["C", 0.8312, 0.0002, 0.0117], ["C", 0.6632, 0.1682, 0.0121], ["C", 0.8278, 0.4978, 0.0127], ["C", 0.9991, 0.8368, 0.0132], ["C", 0.9949, 0.3324, 0.0112], ["Si", 0.1661, 0.6666, 0.0527], ["Si", 0.3329, 0.0, 0.0521], ["Si", 0.1662, 0.1665, 0.0528], ["Si", 0.333, 0.4997, 0.0526], ["Si", 0.4999, 0.8333, 0.0524], ["Si", 0.4993, 0.3339, 0.0522], ["Si", 0.6673, 0.6673, 0.0522], ["Si", 0.833, 0.9999, 0.0517], ["Si", 0.6664, 0.1672, 0.0517], ["Si", 0.8318, 0.499, 0.052], ["Si", 0.9998, 0.8344, 0.0523], ["Si", 0.9983, 0.3327, 0.0517], ["C", 0.1667, 0.5, 0.0653], ["C", 0.3333, 0.8333, 0.0653], ["C", 0.1667, 1.0, 0.0653], ["C", 0.3333, 0.3333, 0.0653], ["C", 0.5, 0.6667, 0.0653], ["C", 0.5, 0.1667, 0.0653], ["C", 0.6667, 0.5, 0.0653], ["C", 0.8333, 0.8333, 0.0653], ["C", 0.6667, 1.0, 0.0653], ["C", 0.8333, 0.3333, 0.0653], ["C", 0.0, 0.6667, 0.0653], ["C", 0.0, 0.1667, 0.0653], ["Si", 0.1667, 0.5, 0.1046], ["Si", 0.3333, 0.8333, 0.1046], ["Si", 0.1667, 1.0, 0.1046], ["Si", 0.3333, 0.3333, 0.1046], ["Si", 0.5, 0.6667, 0.1046], ["Si", 0.5, 0.1667, 0.1046], ["Si", 0.6667, 0.5, 0.1046], ["Si", 0.8333, 0.8333, 0.1046], ["Si", 0.6667, 1.0, 0.1046], ["Si", 0.8333, 0.3333, 0.1046], ["Si", 0.0, 0.6667, 0.1046], ["Si", 0.0, 0.1667, 0.1046], ["C", 0.1667, 0.6667, 0.1177], ["C", 0.3333, 0.0, 0.1177], ["C", 0.1667, 0.1667, 0.1177], ["C", 0.3333, 0.5, 0.1177], ["C", 0.5, 0.8333, 0.1177], ["C", 0.5, 0.3333, 0.1177], ["C", 0.6667, 0.6667, 0.1177], ["C", 0.8333, 0.0, 0.1177], ["C", 0.6667, 0.1667, 0.1177], ["C", 0.8333, 0.5, 0.1177], ["C", 0.0, 0.8333, 0.1177], ["C", 0.0, 0.3333, 0.1177], ["Si", 0.1667, 0.6667, 0.157], ["Si", 0.3333, 0.0, 0.157], ["Si", 0.1667, 0.1667, 0.157], ["Si", 0.3333, 0.5, 0.157], ["Si", 0.5, 0.8333, 0.157], ["Si", 0.5, 0.3333, 0.157], ["Si", 0.6667, 0.6667, 0.157], ["Si", 0.8333, 0.0, 0.157], ["Si", 0.6667, 0.1667, 0.157], ["Si", 0.8333, 0.5, 0.157], ["Si", 0.0, 0.8333, 0.157], ["Si", 0.0, 0.3333, 0.157], ["C", 1.0, 0.5, 0.1699], ["C", 0.1667, 0.8333, 0.1699], ["C", 0.0, 0.0, 0.1699], ["C", 0.1667, 0.3333, 0.1699], ["C", 0.3333, 0.6667, 0.1699], ["C", 0.3333, 0.1667, 0.1699], ["C", 0.5, 0.5, 0.1699], ["C", 0.6667, 0.8333, 0.1699], ["C", 0.5, 1.0, 0.1699], ["C", 0.6667, 0.3333, 0.1699], ["C", 0.8333, 0.6667, 0.1699], ["C", 0.8333, 0.1667, 0.1699], ["Si", 1.0, 0.5, 0.2093], ["Si", 0.1667, 0.8333, 0.2093], ["Si", 0.0, 0.0, 0.2093], ["Si", 0.1667, 0.3333, 0.2093], ["Si", 0.3333, 0.6667, 0.2093], ["Si", 0.3333, 0.1667, 0.2093], ["Si", 0.5, 0.5, 0.2093], ["Si", 0.6667, 0.8333, 0.2093], ["Si", 0.5, 1.0, 0.2093], ["Si", 0.6667, 0.3333, 0.2093], ["Si", 0.8333, 0.6667, 0.2093], ["Si", 0.8333, 0.1667, 0.2093], ["C", 0.1667, 0.6667, 0.2224], ["C", 0.3333, 0.0, 0.2224], ["C", 0.1667, 0.1667, 0.2224], ["C", 0.3333, 0.5, 0.2224], ["C", 0.5, 0.8333, 0.2224], ["C", 0.5, 0.3333, 0.2224], ["C", 0.6667, 0.6667, 0.2224], ["C", 0.8333, 0.0, 0.2224], ["C", 0.6667, 0.1667, 0.2224], ["C", 0.8333, 0.5, 0.2224], ["C", 0.0, 0.8333, 0.2224], ["C", 0.0, 0.3333, 0.2224], ["H", 0.1667, 0.6667, 0.2446], ["H", 0.3333, 0.0, 0.2446], ["H", 0.1667, 0.1667, 0.2446], ["H", 0.3333, 0.5, 0.2446], ["H", 0.5, 0.8333, 0.2446], ["H", 0.5, 0.3333, 0.2446], ["H", 0.6667, 0.6667, 0.2446], ["H", 0.8333, 0.0, 0.2446], ["H", 0.6667, 0.1667, 0.2446], ["H", 0.8333, 0.5, 0.2446], ["H", 0.0, 0.8333, 0.2446], ["H", 0.0, 0.3333, 0.2446], ["O", 0.717, 0.8902, 0.7756], ["Si", 0.3395, 0.3508, 0.9068], ["O", 0.1964, 0.2155, 0.9212], ["O", 0.3616, 0.4719, 0.6873], ["Si", 0.6032, 0.3146, 0.9316], ["O", 0.4959, 0.3297, 0.7611], ["O", 0.505, 0.5321, 0.9668], ["Nb", 0.8181, 0.5412, 0.8037], ["O", 0.6772, 0.8297, 0.603], ["O", 0.7956, 0.059, 0.7245], ["O", 0.2178, 0.7664, 0.8117], ["O", 0.5607, 0.8768, 0.6449], ["Nb", 0.8379, 0.7943, 0.8581], ["O", 0.4547, 0.5241, 0.7876], ["Si", 0.923, 0.3842, 0.8564], ["O", 0.6596, 0.5223, 0.696], ["O", 0.2055, 0.7488, 0.7536], ["Si", 0.2276, 0.4179, 0.8525], ["O", 0.5913, 0.1612, 0.923], ["O", 0.0534, 0.5015, 0.6049], ["O", 0.654, 0.0988, 0.7911], ["O", 0.0269, 0.0329, 0.9653], ["Si", 0.8084, 0.5282, 0.6879], ["Si", 0.8802, 0.5624, 0.9011], ["O", 0.5141, 0.5684, 0.7366], ["O", 0.3015, 0.5952, 0.8545], ["O", 0.3783, 0.5121, 0.9178], ["Nb", 0.7449, 0.2136, 0.719], ["O", 0.6605, 0.3574, 0.6049], ["O", 0.9552, 0.6585, 0.7027], ["O", 0.8401, 0.9678, 0.6473], ["Nb", 0.6445, 0.0282, 0.9374], ["O", 0.0965, 0.281, 0.708], ["O", 0.9167, 0.3183, 0.7412], ["O", 0.2907, 0.8522, 0.698], ["O", 0.7833, 0.0149, 0.8277], ["Si", 0.3446, 0.9988, 0.6163], ["O", 0.8256, 0.6942, 0.8238], ["O", 0.2059, 0.3319, 0.7654], ["O", 0.1519, 0.5442, 0.7082], ["O", 0.1977, 0.8586, 0.6034], ["Nb", 0.4688, 0.9147, 0.674], ["O", 0.0076, 0.6787, 0.9212], ["O", 0.2451, 0.3746, 0.8211], ["O", 0.7927, 0.6459, 0.6037], ["O", 0.921, 0.1492, 0.7802], ["O", 0.1688, 0.6004, 0.6561], ["Nb", 0.3687, 0.7749, 0.8354], ["Nb", 0.6576, 0.5001, 0.6294], ["O", 0.721, 0.5837, 0.7722], ["Nb", 0.1429, 0.7043, 0.7162], ["O", 0.7478, 0.054, 0.9026], ["Nb", 0.8119, 0.911, 0.741], ["Si", 0.0034, 0.6741, 0.9543], ["O", 0.1857, 0.3118, 0.601], ["O", 0.5981, 0.174, 0.7414], ["O", 0.3764, 0.0728, 0.7944], ["O", 0.4893, 0.7768, 0.8125], ["Si", 0.6824, 0.8334, 0.6365], ["O", 0.8725, 0.1697, 0.6041], ["Nb", 0.6969, 0.0227, 0.8638], ["Nb", 0.1659, 0.4226, 0.6779], ["O", 0.5014, 0.9903, 0.9664], ["Si", 0.2822, 0.4478, 0.7907], ["O", 0.799, 0.1413, 0.9638], ["Nb", 0.5463, 0.6175, 0.6989], ["Nb", 0.4683, 0.6637, 0.9441], ["O", 0.3388, 0.1426, 0.6032], ["Si", 0.3229, 0.354, 0.6261], ["O", 0.1691, 0.3192, 0.9674], ["O", 0.6287, 0.3286, 0.9652], ["O", 0.1908, 0.208, 0.6438], ["O", 0.007, 0.2914, 0.656], ["O", 0.3016, 0.3558, 0.8742], ["O", 0.6416, 0.6772, 0.6503], ["O", 0.8199, 0.6474, 0.8828], ["O", 0.2147, 0.5534, 0.7869], ["O", 0.0104, 0.0133, 0.6026], ["O", 0.3105, 0.1716, 0.9667], ["Si", 0.1566, 0.6665, 0.7839], ["O", 0.9994, 0.5277, 0.9662], ["O", 0.0559, 0.3508, 0.8573], ["O", 0.4744, 0.3282, 0.9159], ["O", 0.7481, 0.7829, 0.7129], ["O", 0.4682, 0.3726, 0.6441], ["O", 0.7995, 0.3778, 0.6968], ["O", 0.0051, 0.9438, 0.8619], ["O", 0.8589, 0.6736, 0.9664], ["O", 0.4701, 0.4763, 0.6023], ["O", 0.367, 0.9826, 0.6487], ["Si", 0.1715, 0.1794, 0.9539], ["O", 0.2799, 0.4768, 0.6386], ["O", 0.9822, 0.5912, 0.7807], ["O", 0.948, 0.4843, 0.8834], ["O", 0.5146, 0.8302, 0.9229], ["O", 0.1468, 0.8149, 0.9667], ["O", 0.7511, 0.4455, 0.9197], ["O", 0.647, 0.8263, 0.9652], ["O", 0.3282, 0.6592, 0.9673], ["O", 0.9145, 0.4752, 0.8304], ["O", 0.7762, 0.2269, 0.8586], ["Nb", 0.9935, 0.1362, 0.6301], ["O", 0.6138, 0.0793, 0.6886], ["Si", 0.5495, 0.499, 0.764], ["Si", 0.1997, 0.5667, 0.6248], ["Si", 0.7654, 0.0393, 0.7949], ["O", 0.695, 0.8393, 0.8689], ["O", 0.8074, 0.5292, 0.6542], ["O", 0.4965, 0.7686, 0.6942], ["O", 0.0128, 0.0281, 0.7421], ["Nb", 0.5421, 0.196, 0.7816], ["O", 0.4865, 0.0057, 0.6019], ["Nb", 0.0335, 0.2253, 0.7459], ["O", 0.329, 0.6731, 0.6036], ["O", 0.6527, 0.3592, 0.8071], ["O", 0.4975, 0.9439, 0.8583]]}, "definitions": "The barrier for holes is the channel's valence edge less the insulator's, and that for electrons is the insulator's conduction edge less the channel's. By our own rule, the glass's valence edge passes over one filled level for every 20 anions, which in oxides usually puts it 0.2 to 0.7 eV under the highest, and with nitrogen can put it further. Its conduction edge passes over up to as many empty levels that are spread over fewer than ten atoms.", "run_times": ["r²SCAN and HSE06 on the channel's crystal (8 atoms): 8 s on 16 vCPUs (Intel Xeon).", "melt, quench and vibrations of the glass with PET-MAD, 6 runs (104 atoms): 958 to 1,610 s each on 4 vCPUs (AMD EPYC, Intel Xeon).", "r²SCAN relaxation of the glass in the DFT code, 6 runs (104 atoms): 196 to 941 s each on 16 vCPUs (AMD EPYC, Intel Xeon).", "levels of the glass in the DFT code, once with HSE06 and twice with dielectric-dependent PBE0, 6 runs (104 atoms): 243 to 630 s each on 16 vCPUs (AMD EPYC, Intel Xeon).", "melt and quench of the insulator on the channel with PET-MAD, 10 runs (284 atoms): 735 to 2,336 s each on 16 vCPUs (AMD EPYC, Intel Xeon).", "r²SCAN relaxation of the stack in the DFT code, 10 runs (380 atoms): 230 to 624 s each on 16 vCPUs (AMD EPYC, Intel Xeon)."]}